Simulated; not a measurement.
{"formula": "BaMg2Bi2", "space_group": "P-3m1", "property": "dielectric response", "method": {"name": "r²SCAN perturbation theory for the field, and r²SCAN+rVV10 finite displacements for the vibrations, at 0 K", "program": "dft", "known_error": "In our tests against measurements, in r²SCAN, electronic permittivities of main-group and closed-shell compounds were typically 4% too high (65 crystals), and static ones under 20 were 4% off (85, mostly measured at room temperature)."}, "notes": ["In our tests on crystals that have gaps under 1.5 eV and no Pb or Bi, the electronic permittivity was up to 40% off.", "The indices and the reflectance, at normal incidence, hold well below the gap and above the vibrations, and the polarisability is by Clausius and Mossotti's relation. A single permittivity is a mean over directions, and the single index and the reflectance follow from the mean electronic permittivity. The principal indices are listed lowest first, and the birefringence is their spread.", "Tensors have x along a and y in the plane of a and b, and a Born tensor is that of the atom at its site's listed position, with a row for each direction of the field.", "The listed frequencies are harmonic, at Γ and transverse, with each degenerate set given once. Stability away from Γ wasn't calculated.", "The remaining notes are on the crystal's structure and ground state.", "The ground state's two gaps alone don't show whether spin–orbit coupling has inverted the bands.", "Without spin–orbit coupling, the gap in r²SCAN+rVV10 of a compound of Pb, Bi or Po can be far wider than the real one, as it is in PbTe and Bi₂Te₃.", "With spin–orbit coupling a gap in r²SCAN+rVV10 is usually too narrow, unless the bands are inverted, so it needn't be nearer the real one than the gap without."], "caution": "Some of these results are doubtful; see the notes after them.", "values": {"static_permittivity": 16.0, "electronic_permittivity": 10.5, "ionic_permittivity": 5.52, "refractive_index": 3.24, "principal_refractive_indices": [3.241, 3.242, 3.242], "birefringence": 0.001, "reflectance_below_the_gap": 0.279, "electronic_polarisability_Å3_per_formula_unit": 30.7, "static_permittivity_tensor": [[15.5, 0, 0], [0, 15.5, 0], [0, 0, 17.2]], "electronic_permittivity_tensor": [[10.5, 0, 0], [0, 10.5, 0], [0, 0, 10.5]], "born_charges_e": [{"site": "Ba", "mean": 2.65, "tensor": [[2.31, 0, 0], [0, 2.31, 0], [0, 0, 3.34]]}, {"site": "Mg", "mean": 1.72, "tensor": [[1.81, 0, 0], [0, 1.81, 0], [0, 0, 1.54]]}, {"site": "Bi", "mean": -3.05, "tensor": [[-2.97, 0, 0], [0, -2.97, 0], [0, 0, -3.21]]}], "infrared_active_frequencies_cm-1": [79, 96, 193, 234], "permittivity_that_each_adds": [1.49, 1.88, 1.8, 0.35], "other_optical_frequencies_cm-1": [54, 88, 208, 211], "highest_polar_longitudinal_frequency_cm-1": 246}, "structure": {"cell": {"a": 4.864, "c": 8.247}, "sites": [["Ba", "1a", 0, 0, 0], ["Mg", "2d", "1/3", "2/3", 0.3779], ["Bi", "2d", "1/3", "2/3", 0.7355]], "relaxed_in": "r²SCAN+rVV10", "starting_structure": "a measured one from the Crystallography Open Database"}, "ground_state": {"method": "r²SCAN+rVV10", "program": "dft", "energy_above_hull_meV_per_atom": 0, "magnetic_order": "none"}, "notes_on_the_results": {"notes": ["Of the 5.52 that the ions add to the mean permittivity, 1.88 comes from the vibration at 96 cm⁻¹ (kinetic energy 74% Ba and 26% Bi), 1.80 from that at 193 cm⁻¹ (89% Mg and 11% Bi) and 1.49 from that at 79 cm⁻¹ (77% Ba and 20% Bi). The polar vibrations' mean frequency, weighted by what each adds and taken over inverse squares, is 105 cm⁻¹.", "The lowest optical vibration's kinetic energy is 93% Bi, and the highest one's 92% Mg.", "Spin–orbit coupling more than halves the gap in r²SCAN+rVV10, so these values, which leave it out, may be far off.", "The structure's symmetry forbids piezoelectricity."]}, "run_times": {"this_property": ["r²SCAN+rVV10 finite-difference Γ-point phonons with their ground state (5 atoms, 196 k-points): 59 s on 16 vCPUs (AMD EPYC).", "r²SCAN DFPT permittivity and Born charges with their ground state (5 atoms, 196 k-points, 1,568-point k-mesh for the field's response in a reduced basis): 3.2 min on 16 vCPUs (AMD EPYC).", "Together these used 67 vCPU-minutes."]}}